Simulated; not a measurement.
{"formula": "K2Pu3Cl8", "space_group": "C2/m", "property": "band gap", "method": {"name": "HSE06, without phonons or spin–orbit coupling", "program": "dft", "known_error": "We have no test on such magnets, and in our tests on four magnetic dioxides of actinides HSE06 missed the measured gap by 0.3 eV on average."}, "notes": ["The least direct gap is taken within one spin.", "Spin–orbit coupling, which is left out, splits the 5f bands of plutonium, and may change this gap markedly.", "HSE06's band edges were sought on its k-mesh, at points where the ground state's bands lie at or near their edges, and where its own levels pointed to a narrower gap. So a place that symmetry doesn't fix is usually taken from those bands, and is only rough.", "HSE06 with spin–orbit coupling isn't set up here for magnets.", "Coordinates of k are in the reciprocal axes of the conventional cell.", "The remaining notes are on the crystal's structure and ground state.", "A partly filled 5f shell has several states in r²SCAN, and a calculation can end in one that is up to 0.1 eV per atom above the lowest, with another gap and another ranking of the magnetic orders. In our tests, r²SCAN put plutonium's dihalides, Pu₂Cl₅ and Pu₂Br₅ 50 to 150 meV per atom below mixtures of the metal and the trihalide. That is doubtful, since a study of the phase diagram of Pu and PuCl₃ found no lower chloride (Los Alamos report LADC-5728).", "r²SCAN puts the filled 5f levels of plutonium too high and the empty ones too low, so the real gap may be much wider than r²SCAN's, as it was by 1.5 to 2 eV in our tests of three dioxides.", "r²SCAN+rVV10 can choose the wrong magnetic order, or give one to a crystal that really has none."], "caution": "The crystal's structure or ground state is in some doubt; see the notes after the results.", "values": {"band_gap_eV": 0.33, "gap_type": "indirect", "valence_top_at": "near k = (1.12, 0, −0.29)", "conduction_bottom_at": "zone-boundary point k = (0.5, 0.5, −0.5)", "least_direct_gap_eV": 0.52, "least_direct_gap_at": "near k = (1, 0.18, −0.5)", "band_gap_with_spin_orbit_eV": null}, "structure": {"cell": {"a": 15.9, "b": 7.604, "c": 6.761, "beta": 104.95}, "sites": [["K", "4i", 0.2575, 0, 0.8199], ["Pu", "2a", 0, 0, 0], ["Pu", "4h", 0, 0.2341, 0.5], ["Cl", "4i", 0.1262, 0, 0.3885], ["Cl", "4i", 0.3906, 0, 0.5741], ["Cl", "8j", 0.1121, 0.2495, 0.8988]], "relaxed_in": "r²SCAN+rVV10", "starting_structure": "a calculated one from the Alexandria database"}, "ground_state": {"method": "r²SCAN+rVV10", "program": "dft", "energy_above_hull_meV_per_atom": 65, "band_gap_eV": 0.1, "band_gap_with_spin_orbit_eV": 0.0, "magnetic_order": "ferromagnetic", "kind_of_order_is_decided_in_this_method": false}, "notes_on_the_results": {"notes": ["Both edges belong to the majority spin.", "The remaining notes are on the crystal's structure and ground state.", "The ground state's moments on plutonium are the spins alone, without the orbital moments that spin–orbit coupling brings. The real moments on plutonium, and their order, may be quite different, or they may vanish.", "The magnetic order is undecided, since the lowest states are too close to rank with confidence."]}, "run_times": {"this_property": ["HSE06 single point with band energies, 4 runs (13 atoms, 24 k-points, spin-polarised): from 9.5 min (bands at 5 k-points) to 15 min (bands at 15 k-points) on 16 vCPUs (Intel Xeon), summing to 50 min.", "PBEsol+U single point, 2 runs (13 atoms, 9 k-points, spin-polarised): 28 to 44 s each on 4 vCPUs (Intel Xeon).", "PBEsol+U search for the lowest filling of the orbitals (13 atoms, 9 k-points, spin-polarised, light settings): 4.4 min on 4 vCPUs (Intel Xeon).", "Together these used 14 vCPU-hours."]}}